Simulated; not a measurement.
{"material": "amorphous Al₆₂Si₃₈ oxide", "family": "amorphous high-κ oxides", "design": {"base": "Al", "second": "Si", "second_percent": 38, "third": null, "third_percent": 0, "fourth": null, "fourth_percent": 0, "nitrogen": 0}, "nominal_atomic_percent": {"Al": 23.05, "O": 62.83, "Si": 14.13}, "method": "One cell of this glass, which learned potentials quenched from the melt and DFT then relaxed. One cell's values scatter about the glass's. Springs kept the hot anions from pairing. So fast a quench leaves more disorder than a real glass has, and the composition may really crystallise or unmix. VASP then calculated the cells in r²SCAN+rVV10 at one k-point, without spin. A cell counts as relaxed if no force is over 0.15 eV/Å. A learned potential proposes how the ions follow a strain or a field, and directions in which it slides are pinned. That can leave one cell's modulus a fifth too high. The moduli are Voigt's averages, an upper bound. Neighbours are counted within 1.32 times the cation's usual distance to its three nearest anions, and their means are over the cations. The mean bond length averages each kind of bond's median. The formation energy is from the elements' crystals and molecules, whose runs had their own cutoff and k-meshes, with no correction. The electrons' responses are plain r²SCAN's. The spectrum is of independent electrons on a finer mesh, with the empty bands raised by HSE06's shift. Tauc's line is fitted where α is 30,000 to 200,000 per cm, and no gap is given where it ends well below the cells' lowest transitions. The index is at 633 nm, from ε∞ in a finite field, with that spectrum's dispersion.", "check_against_measurements": {"summary": "Against measurements on dense films and bulk glasses of oxides and oxynitrides, this method's mean error, and its root-mean-square error in a change, were: density 1% low and 5% (45 cases); Young's modulus 18% low and 21% (29 cases); index 1% high and 3% (34 cases); dielectric constant κ 3% low and 37% (76 cases); Tauc gap 13% low and 23% (31 cases, and 1 with no value). Over amorphous materials of all sorts, they were 1% high and 2% for 50 bond lengths, and 1% high and 13% for 53 coordination numbers. No formation energy or thermal conductivity was compared.", "properties": {"density": {"bar": "met", "least_change_taken_as_resolved": "12%"}, "Young's modulus": {"bar": "missed, with an error in a change of 21% (23% among films), against a bar of 11% and 64% for predicting no change", "least_change_taken_as_resolved": "26%"}, "refractive index": {"bar": "missed, with an error in a change of 4.1% among films, against a bar of 3.5% and 19% for predicting no change", "least_change_taken_as_resolved": "7%"}, "dielectric constant κ": {"bar": "missed, with an error in a change of 37% (45% among films), against a bar of 15% and 90% for predicting no change", "least_change_taken_as_resolved": "57%"}, "Tauc gap": {"bar": "missed, with an error in a change of 23%, against a bar of 9% and 39% for predicting no change", "least_change_taken_as_resolved": "26%"}, "mean bond length": {"bar": "missed, with an error in a change of 2.7% among films, against a bar of 2% and 22% for predicting no change", "least_change_taken_as_resolved": "4%"}, "mean coordination number": {"bar": "missed, with an error in a change of 13% (15% among films), against a bar of 10% and 69% for predicting no change", "least_change_taken_as_resolved": "17%"}}}, "atoms_in_the_cell": {"Al": 22, "O": 61, "Si": 14}, "density_g_per_cm3": 2.815, "youngs_modulus_gpa": 122.318, "mean_coordination": 4.389, "mean_bond_length_angstrom": 1.743, "formation_energy_ev_per_atom": -3.078, "static_dielectric_constant": 6.991, "refractive_index": 1.599, "tauc_gap_ev": 6.187, "bulk_modulus_gpa": 76.302, "shear_modulus_gpa": 49.609, "electronic_dielectric_constant": 2.524, "hse06_gap_between_levels_at_gamma_ev": 5.957, "failures": [], "structure_from_the_learned_potential": {"cubic_cell_side_angstrom": 10.526, "positions_angstrom": {"Al": [[6.709, 2.14, 5.268], [9.601, 2.18, 1.494], [2.856, 5.509, 2.37], [10.12, 7.415, 10.407], [7.898, 3.971, 7.108], [7.272, 0.259, 2.656], [1.661, 3.539, 0.784], [4.303, 5.308, 10.132], [1.356, 9.856, 3.712], [2.933, 9.173, 5.994], [10.197, 2.162, 9.024], [9.449, 0.173, 4.678], [4.958, 10.137, 0.873], [4.338, 0.806, 3.743], [8.324, 4.019, 3.696], [4.096, 7.493, 8.199], [1.286, 8.546, 8.705], [5.829, 9.547, 5.611], [8.695, 0.022, 10.356], [1.54, 0.293, 0.415], [9.763, 8.995, 2.051], [2.145, 4.492, 5.63]], "O": [[5.532, 0.454, 2.413], [2.883, 7.22, 2.046], [7.043, 3.948, 2.536], [9.319, 5.908, 10.089], [5.447, 0.713, 5.164], [10.324, 7.629, 8.521], [7.18, 9.798, 9.868], [7.403, 1.909, 6.923], [5.5, 3.326, 4.739], [0.966, 2.45, 2.102], [5.009, 1.056, 10.397], [4.307, 3.488, 9.215], [6.907, 9.951, 7.192], [9.582, 9.092, 0.228], [9.454, 2.684, 3.256], [9.865, 7.516, 6.033], [3.65, 2.353, 3.258], [8.957, 3.481, 8.655], [4.352, 5.72, 8.264], [3.072, 4.627, 0.734], [7.972, 3.559, 5.328], [4.551, 8.605, 6.29], [5.378, 8.433, 8.782], [8.896, 0.803, 8.738], [7.893, 7.838, 8.039], [6.152, 4.09, 7.369], [3.459, 1.266, 8.295], [0.961, 3.46, 4.858], [9.189, 5.425, 3.348], [0.514, 3.744, 9.942], [2.091, 0.055, 6.514], [4.728, 4.873, 2.611], [10.126, 7.255, 1.72], [1.445, 10.28, 9.104], [5.471, 8.575, 1.483], [2.571, 8.168, 7.651], [9.331, 0.028, 6.368], [1.059, 5.021, 1.958], [7.874, 9.09, 2.306], [0.943, 9.961, 1.905], [0.881, 1.992, 7.835], [2.519, 1.921, 0.126], [6.257, 8.709, 4.147], [3.434, 3.853, 6.641], [10.022, 9.315, 3.774], [8.909, 3.559, 0.731], [8.35, 0.886, 1.4], [7.846, 0.861, 4.213], [3.204, 9.597, 0.595], [3.058, 4.772, 4.105], [0.851, 6.562, 3.876], [8.716, 5.537, 7.224], [3.72, 7.076, 10.08], [5.874, 5.262, 0.355], [10.406, 1.223, 0.086], [1.515, 5.986, 6.252], [1.599, 8.497, 5.076], [1.399, 7.879, 10.372], [6.753, 6.573, 2.54], [0.521, 0.944, 4.249], [3.098, 10.143, 4.052]], "Si": [[1.963, 0.833, 7.86], [9.473, 4.349, 9.997], [6.219, 5.163, 1.912], [9.17, 7.032, 7.433], [4.332, 3.724, 3.765], [0.516, 2.488, 3.71], [8.167, 0.565, 7.297], [6.836, 8.923, 8.578], [6.517, 8.158, 2.64], [2.878, 7.95, 0.634], [4.61, 4.204, 7.662], [3.9, 1.935, 9.691], [10.483, 5.988, 2.692], [0.771, 7.114, 5.379]]}}, "structure_relaxed_by_dft": {"cubic_cell_side_angstrom": 10.501, "positions_angstrom": {"Al": [[6.683, 2.119, 5.269], [9.59, 2.178, 1.486], [2.859, 5.502, 2.362], [10.097, 7.404, 10.38], [7.88, 3.948, 7.093], [7.258, 0.263, 2.65], [1.667, 3.545, 0.778], [4.293, 5.322, 10.087], [1.351, 9.816, 3.703], [2.935, 9.142, 5.949], [10.197, 2.163, 8.989], [9.432, 0.174, 4.666], [4.955, 10.121, 0.862], [4.325, 0.782, 3.749], [8.297, 3.985, 3.683], [4.106, 7.512, 8.099], [1.278, 8.536, 8.673], [5.827, 9.492, 5.617], [8.701, 0.042, 10.332], [1.547, 0.295, 0.409], [9.735, 8.971, 2.046], [2.119, 4.49, 5.632]], "O": [[5.518, 0.451, 2.418], [2.869, 7.217, 2.048], [7.013, 3.899, 2.526], [9.298, 5.901, 10.051], [5.428, 0.68, 5.173], [10.281, 7.633, 8.493], [7.171, 9.804, 9.859], [7.38, 1.896, 6.919], [5.472, 3.294, 4.738], [0.968, 2.452, 2.091], [5.023, 1.084, 10.389], [4.294, 3.511, 9.192], [6.903, 9.908, 7.175], [9.56, 9.075, 0.228], [9.434, 2.659, 3.251], [9.791, 7.513, 6.011], [3.616, 2.324, 3.266], [8.939, 3.465, 8.621], [4.367, 5.739, 8.216], [3.069, 4.635, 0.72], [7.949, 3.541, 5.316], [4.549, 8.52, 6.294], [5.327, 8.476, 8.792], [8.899, 0.802, 8.715], [7.83, 7.791, 8.054], [6.139, 4.071, 7.344], [3.484, 1.274, 8.278], [0.945, 3.458, 4.854], [9.154, 5.39, 3.32], [0.516, 3.732, 9.909], [2.143, 0.074, 6.477], [4.708, 4.846, 2.608], [10.102, 7.236, 1.713], [1.456, 10.267, 9.071], [5.46, 8.554, 1.476], [2.548, 8.156, 7.608], [9.323, 0.024, 6.354], [1.062, 5.004, 1.953], [7.854, 9.064, 2.311], [0.946, 9.943, 1.899], [0.907, 2.002, 7.799], [2.518, 1.93, 0.124], [6.237, 8.654, 4.153], [3.41, 3.85, 6.63], [9.993, 9.292, 3.763], [8.892, 3.556, 0.729], [8.343, 0.884, 1.407], [7.818, 0.855, 4.217], [3.199, 9.594, 0.591], [3.036, 4.761, 4.103], [0.83, 6.544, 3.877], [8.688, 5.516, 7.205], [3.714, 7.067, 10.045], [5.863, 5.243, 0.344], [10.387, 1.221, 0.079], [1.467, 5.972, 6.26], [1.565, 8.481, 5.077], [1.394, 7.872, 10.338], [6.735, 6.535, 2.538], [0.539, 0.934, 4.242], [3.105, 10.069, 4.057]], "Si": [[1.99, 0.84, 7.828], [9.449, 4.341, 9.962], [6.201, 5.126, 1.902], [9.12, 7.018, 7.424], [4.302, 3.702, 3.766], [0.525, 2.478, 3.701], [8.156, 0.556, 7.284], [6.805, 8.913, 8.586], [6.5, 8.123, 2.637], [2.876, 7.94, 0.625], [4.599, 4.21, 7.635], [3.909, 1.954, 9.675], [10.455, 5.967, 2.682], [0.732, 7.101, 5.378]]}}, "run_times": ["melt and quench on the learned potential PET-MAD-S 1.6, 3 runs (97 atoms): 4,345 to 4,483 s each on 4 vCPUs (Intel Xeon).", "r²SCAN+rVV10 relaxation in VASP, 6 runs (97 to 102 atoms): 264 to 359 s each on 16 vCPUs (AMD EPYC, Intel Xeon).", "r²SCAN response to a field in VASP, 4 runs (97 to 102 atoms): 724 to 1,826 s each on 16 vCPUs (AMD EPYC, Intel Xeon).", "r²SCAN response to a field in VASP (again, by damped steps, as the Born charges had missed their sum rule) (97 atoms): 860 s on 16 vCPUs (AMD EPYC).", "r²SCAN+rVV10 force constants in VASP, 4 runs (97 to 102 atoms): 426 to 778 s each on 16 vCPUs (AMD EPYC).", "r²SCAN+rVV10 elastic constants in VASP, 6 runs (97 to 102 atoms): 532 to 1,011 s each on 16 vCPUs (AMD EPYC, Intel Xeon).", "HSE06 levels in VASP, 4 runs (97 to 102 atoms): 115 to 125 s each on 16 vCPUs (AMD EPYC, Intel Xeon).", "r²SCAN optical spectrum in VASP, 4 runs (97 to 102 atoms): 314 to 638 s each on 16 vCPUs (AMD EPYC, Intel Xeon).", "melt and quench on the learned potential PET-MAD-S 1.6 (with VASP's single points, to correct its pressure), 3 runs (102 atoms): 2,758 to 7,194 s each on 4 vCPUs (AMD EPYC, Intel Xeon)."]}